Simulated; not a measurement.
{"formula": "CoRhIr", "space_group": "P3m1", "property": "magnetocrystalline anisotropy and orbital moments", "method": {"name": "r²SCAN with spin–orbit coupling, in the projected form, by second variation, summed by tetrahedra", "program": "dft", "known_error": "On 20 ferromagnetic metals in our tests, given their measured structures and orders, it had the measured easy direction for 16 and the anisotropy constant within a factor of two for 10, but another order can reverse its sign. r²SCAN has no unique form for spins that can tilt. On 60 random magnets with small cells, in the DFT code but with smearing, older PAW data and coarser k-meshes, the spin–orbit part in its multicollinear form, which we trust less, differed from the projected form's by a median of 21%, and had the other sign for 6. In the projected form, second variation came within 10% of self-consistent runs for 56 of the 58 of those that had both."}, "notes": ["With so heavy an element, second variation can be a third off a self-consistent result.", "The anisotropy is for 0 K, and includes the dipolar energy. We haven't tested the orbital moments against measurements.", "The remaining notes are on the crystal's structure and ground state.", "r²SCAN puts the magnetic metals Cr, Fe and Co too low in energy beside many of their compounds, so one that has been made can seem unstable, most of all where that element is among its competing phases.", "r²SCAN can give a metal moments that are too large, or that the real one lacks, and can choose the wrong order."], "values": {"anisotropy_constant_MJ_per_m3": 5.52, "anisotropy_energy_meV_per_magnetic_atom": 1.4, "easy_axis": "c", "direction_is_clear_of_the_k_point_error": true, "orbital_moments_μB": {"spins along c": {"Co": 0.107, "Rh": 0.023, "Ir": 0.023}, "spins along a": {"Co": 0.074, "Rh": 0.023, "Ir": 0.037}}}, "structure": {"cell": {"a": 2.666, "c": 6.405}, "sites": [["Co", "1a", 0, 0, 0], ["Rh", "1b", "1/3", "2/3", 0.3226], ["Ir", "1c", "2/3", "1/3", 0.6775]], "relaxed_in": "r²SCAN", "starting_structure": "a calculated one from the Alexandria database"}, "ground_state": {"method": "r²SCAN", "program": "dft", "energy_above_hull_meV_per_atom": 58, "magnetic_order": "antiferromagnetic"}, "notes_on_the_results": {"notes": ["In the calculated order, spins are parallel out to 5.33 Å, and opposed in all of the Co–Co pairs at 6.40 Å and in all at 6.94 Å. The real crystal's pattern can be another.", "Spin–orbit coupling is added to the collinear state by second variation. In r²SCAN the spin moments within atomic spheres are Co ±2.11, Rh ±0.43, Ir ±0.27 μB. The magnetic atoms are taken to be those of Co.", "The easy axis is c. Spins at right angles to it, along a, cost 1.36 meV per magnetic atom more, so K = 5.52 MJ/m³, to within about 0.40 from the k-points and how they are summed.", "In meV per magnetic atom, the energy along a less that along c is made of +1.26 from spin–orbit coupling in second variation with smearing, +0.20 from removing the smearing and −0.10 from the dipolar fields between the atoms (without a sample's shape). Half the change in each element's spin–orbit energy is Co +0.14, Rh −0.01, Ir +1.20. That splits what two elements cause together equally between them, and would add up to the first part if second order were exact.", "Orbital moments are means over a site's atoms, projected on orthogonalised (Löwdin) atomic orbitals, in second variation, and positive where parallel to the atom's spin.", "The dipolar part is summed over the spin density of the run without spin–orbit coupling. It leaves out each atom's field on itself, taking an atom to be all the points that lie nearest to it.", "In its projected form, r²SCAN sees the spin density only along the direction that is being tested, so a tilt of the spins away from that direction has no exchange field.", "The finest k-mesh has 15,552 points. The directions' energies are summed on it by tetrahedra, which have no smearing but converge more slowly with the k-mesh. The density, the spin and orbital moments and the elements' shares have a Gaussian smearing of 0.1 eV. The PAW data and the cutoff, of 627 eV, are the defaults of the DFT code."]}, "run_times": {"this_property": ["r²SCAN single point (6 atoms, 576 k-points, spin-polarised): 23 s on 4 vCPUs (Intel Xeon).", "NumPy and SciPy, dipolar sum over the spin density: 2 s on 4 vCPUs (Intel Xeon).", "r²SCAN single point with force-theorem magnetic anisotropy, continued from the converged state, 2 runs (6 atoms, 576 k-points, spin-polarised): 4.7 min (4,608-point k-mesh for the non-self-consistent bands) and 10 min (15,552-point k-mesh for the non-self-consistent bands) on 4 vCPUs (Intel Xeon).", "Together these used 61 vCPU-minutes."]}}